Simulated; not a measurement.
{"formula": "C12H10N10Zn", "space_group": "P-1", "property": "orbital make-up of the electronic states", "method": {"name": "r²SCAN+rVV10, with Löwdin's projections of the states", "program": "our DFT code", "known_error": "In our tests on 61 crystals, our DFT code and VASP agreed within 0.05 eV on a centre and 1 point on a share nine times in ten, but another choice of orbitals often changes a share by 10 to 60% of itself, and typically moves a centre by 0.1 eV, or by 0.3 for an early metal's d and 0.7 for a metal's p."}, "notes": ["Our DFT code projects the states on free atoms' orbitals, made orthogonal by Löwdin's method, and our own script averages over energy, so counts and shares are approximate.", "A shell's centre is the mean energy of the middle 80% of its filled states, over all its element's atoms, and its marks are the means around their 10% and 90% points. Its count includes its share of the bonds, so a formally empty shell has one too.", "In our tests against measurement (in arXiv:1505.05245 and arXiv:2007.11150), r²SCAN put the d states of Zn and Cd 1.6 to 3.2 eV too high.", "Energies are from the valence-band top, and states are counted down to −12 eV, or −17 for Zn 3d. A shell may have gaps between its marks, so its centre is a mean and needn't be a level. Weight in a distant band can pull a mark far out, and the centre too.", "The shares of the highest filled and the lowest empty state are means over any states that are degenerate with them. Those within 0.3 eV can differ, since a flatter band nearby can outweigh that state.", "The rest of the states lies in shells that aren't named, such as most elements' outer s, or in no orbital, as between the atoms. Most metals' empty p shells aren't projected on, so their neighbours' counts and shares take in part of that weight.", "The remaining notes are on the crystal's structure and ground state.", "r²SCAN makes azides too stable beside N₂. So an azide can seem stable though the real one would release energy by giving off N₂.", "In a crystal of molecules, the gap in r²SCAN+rVV10 was typically 35 to 45% narrower than by G₀W₀ in our tests."], "caution": "Some of these results are doubtful; see the notes after them.", "structure": {"cell": {"a": 7.106, "b": 8.894, "c": 11.284, "alpha": 92.88, "beta": 104.25, "gamma": 100.29}, "sites": [["Zn", "2i", 0.2029, 0.3529, 0.2093], ["C", "2i", 0.1715, 0.24, 0.5243], ["C", "2i", 0.1803, 0.3262, 0.6321], ["C", "2i", 0.2366, 0.29, 0.9572], ["C", "2i", 0.2414, 0.1037, 0.5272], ["C", "2i", 0.25, 0.5345, 0.9931], ["C", "2i", 0.263, 0.275, 0.7441], ["C", "2i", 0.2683, 0.5111, 0.8766], ["C", "2i", 0.3244, 0.0558, 0.6403], ["C", "2i", 0.3259, 0.7908, 0.5592], ["C", "2i", 0.3382, 0.1412, 0.7497], ["C", "2i", 0.4362, 0.6845, 0.5995], ["C", "2i", 0.4525, 0.1149, 0.2666], ["N", "2i", 0.04, 0.7984, 0.7994], ["N", "2i", 0.1479, 0.86, 0.8944], ["N", "2i", 0.1957, 0.7854, 0.2516], ["N", "2i", 0.2139, 0.6641, 0.2783], ["N", "2i", 0.2337, 0.5418, 0.3134], ["N", "2i", 0.2297, 0.3953, 0.0421], ["N", "2i", 0.261, 0.3557, 0.8552], ["N", "2i", 0.2582, 0.9227, 0.9838], ["N", "2i", 0.3973, 0.9174, 0.6449], ["N", "2i", 0.426, 0.2553, 0.2922], ["H", "2i", 0.1054, 0.2774, 0.4365], ["H", "2i", 0.1172, 0.4287, 0.6295], ["H", "2i", 0.2225, 0.1681, 0.9655], ["H", "2i", 0.2054, 0.7892, 0.4799], ["H", "2i", 0.2323, 0.0368, 0.4422], ["H", "2i", 0.251, 0.6405, 0.0443], ["H", "2i", 0.2877, 0.5894, 0.8088], ["H", "2i", 0.3654, 0.0343, 0.1897], ["H", "2i", 0.4042, 0.1032, 0.8375], ["H", "2i", 0.428, 0.5711, 0.558]], "relaxed_in": "r²SCAN+rVV10", "starting_structure": "a measured one from the Crystallography Open Database"}, "values": {"filled_shells": {"Zn 3d": {"electrons_per_atom": 9.9, "centre_eV": -5.16, "lower_mark_eV": -6.9, "upper_mark_eV": -3.3}, "C 2p": {"electrons_per_atom": 2.8, "centre_eV": -5.31, "lower_mark_eV": -10.1, "upper_mark_eV": -1.0}, "N 2p": {"electrons_per_atom": 3.3, "centre_eV": -4.67, "lower_mark_eV": -8.9, "upper_mark_eV": -0.3}, "H 1s": {"electrons_per_atom": 0.7, "centre_eV": -6.77, "lower_mark_eV": -10.3, "upper_mark_eV": -4.2}}, "shares_within_0.3_eV_of_the_valence_band_top_percent": {"N 2p": 92, "C 2p": 4, "Zn 3d": 2, "the rest": 2}, "shares_within_0.3_eV_of_the_conduction_band_bottom_percent": {"C 2p": 84, "N 2p": 9, "the rest": 6}, "shares_of_the_highest_filled_state_percent": {"N 2p": 91, "C 2p": 6, "Zn 3d": 2, "the rest": 1}, "shares_of_the_lowest_empty_state_percent": {"C 2p": 86, "N 2p": 8, "the rest": 6}}, "ground_state": {"method": "r²SCAN+rVV10", "program": "our DFT code", "energy_above_hull_meV_per_atom": 275, "magnetic_order": "none"}, "notes_on_the_results": {"notes": ["What a shell has below the lowest energy that is counted, as in the 2s bands of N, O and F, is left out, so its count can be short. That limit may run through a band here, so the marks and centres of C 2p and H 1s may depend on it.", "The remaining notes are on the crystal's structure and ground state.", "Its volume ends 6% smaller than in the measured structure from which it began. The calculation leaves out thermal and zero-point expansion."]}, "run_times": {"this_property": ["Our DFT code, r²SCAN+rVV10 single point with density of states (66 atoms, 36 k-points, 280-point k-mesh for the density of states): 5.4 min on 16 vCPUs (Intel Xeon)."]}}